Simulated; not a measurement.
{"material": "amorphous SiO₂/largely crystalline HfO₂ with an oxide layer of C", "family": "dipole layers between amorphous silica and largely crystalline hafnia", "design": {"dopant": "C", "codopant": null, "share": 50}, "added_cations_1e14_per_cm2": {"C": 7.26}, "method": "Learned potentials made this structure. NEP89 quenched the two films, and PET-MAD relaxed them, and then, with every mass set to 25 u, melted the middle of the stack at 5000 K, held it at 3200 K for 4.5 ps, cooled it to 1400 K in 9 ps and then to 100 K, and relaxed it. r²SCAN at 500 eV (PAW, Γ point, dipole correction) then relaxed it for up to 12 steps, towards 0.12 eV/Å. Atoms tagged 0 stayed where the potentials put them, and those tagged 2 moved as one body. The undoped stacks' and crystalline oxides' values were calculated beforehand in the DFT code, with the same PAW files. A threshold shift is the vacuum step of a blank, which is the same stack with a layer of HfO₂, less this stack's. In trials with C alone, no chain of bonds joined the silica to the hafnia in 12 of 16 cells. The shift of such a cell is that of two separate faces with the oxide between them, and not of a bonded gate stack. About half of the carbon was free CO₂.", "check_against_measurements": "This method missed its check: for six elements, differences between mean shifts were 0.32 V off, where 0.25 was allowed and predicting no change gives 0.44. That supports a large change's direction, and not its size. The other quantities are unchecked. No measured shift was compared for C.", "limits": "There is no silicon channel, gate metal or fixed charge, and the layer was put at the interface by hand. The potentials have no explicit long-range electrostatics. PET-MAD's energies favour large dipoles more than r²SCAN's do, so it probably exaggerates differences between layers. The slab's free faces can set its gap. The melt's height is fixed by an assumed volume for each oxide, which the added thickness mostly repeats.", "note": "This is one small glass. Its step scatters from glass to glass by 0.6 to 1.2 V, depending on the layer, so only the mean of many is a prediction. A state's shares are as the DFT code divides it among the atoms, and another division would give other shares.", "zero_of_the_shifts": "The blank only adds HfO₂ to HfO₂, which should shift nothing, yet its vacuum step lies 0.26 ± 0.05 V from that of the stack with no layer, for an unknown cause. So the zero of these shifts is unsure by about that much, and those from the blank were mostly more negative than the measured ones.", "r2SCAN": {"vacuum_step_hafnia_less_silica_eV": -4.025, "slab_gap_eV": 1.0, "highest_filled_state_shares": {"O": 0.93, "Si": 0.05, "Hf": 0.0, "C": 0.02}, "lowest_empty_state_shares": {"O": 0.39, "Si": 0.0, "Hf": 0.6, "C": 0.0}, "threshold_shift_V": 2.381, "largest_force_left_eV_per_angstrom": 1.24, "dopants": {"C": {"effective_coordination_number": 2.18, "oxygen_bond_angstrom": 1.192, "share_of_its_oxygens_on_Si": 0.0, "share_of_its_oxygens_on_Hf": 0.39}}, "Si_O_Si_bridges": 47, "oxygens_on_one_Si": 2, "O_O_bonds": 0}, "structure_from_the_learned_potentials": {"cell_angstrom": [10.5, 10.5, 31.0], "elements": "O O O O O O Si Si Si O O O Si O Si Si Si Si O O O O O Si O O O Si O O Si O O O Si O O O Si O O Si O O O O O Si Si O Si O O O O O Si O O Si O Si O Si Si Si O O Si O O O O Hf Hf O Hf Hf O O Hf O O O Hf O O O O O O O Hf O Hf O O O O O Hf Hf O O O Hf Hf Hf O Hf O Hf O O O Hf O Hf O O O O O Hf O O O O O Hf O O Hf O Hf O O O Hf O O Hf Hf O O C O O C O O O O O O O C C C C O O O C O O C O", "tags": "110011000000110100011000011101011011011011000001000010111000010101010111122221121222212121222121212221222112111121121212212111122212111111112212111111111111111111111111", "positions_angstrom": [[0.351, 5.394, 12.705], [3.542, 5.245, 10.969], [2.245, 6.961, 6.285], [9.739, 0.756, 5.498], [0.964, 1.197, 11.46], [7.417, 10.258, 10.204], [4.377, 3.445, 7.066], [8.325, 4.834, 6.846], [2.793, 5.748, 7.213], [3.972, 4.904, 6.434], [1.731, 2.239, 9.136], [9.006, 8.667, 5.826], [5.074, 10.402, 12.523], [4.127, 9.103, 12.896], [6.05, 4.673, 9.074], [7.795, 0.247, 11.724], [5.438, 9.182, 6.902], [8.047, 7.608, 6.623], [8.058, 1.578, 7.269], [2.946, 2.838, 11.405], [3.419, 7.797, 10.784], [2.16, 9.079, 8.035], [0.265, 2.458, 7.075], [9.608, 6.411, 8.857], [4.755, 3.789, 8.626], [6.972, 3.823, 10.076], [2.418, 7.062, 13.143], [0.41, 10.2, 11.535], [3.973, 8.956, 6.227], [8.41, 4.271, 12.137], [6.451, 1.424, 7.146], [7.502, 1.874, 11.846], [1.234, 5.765, 15.101], [10.213, 9.863, 7.705], [9.875, 4.785, 11.539], [0.301, 3.625, 10.863], [1.187, 9.284, 5.628], [5.568, 6.108, 9.708], [3.827, 4.048, 12.035], [9.506, 5.06, 7.959], [9.545, 5.943, 10.415], [1.748, 5.651, 13.556], [5.422, 9.258, 8.545], [1.712, 4.614, 7.685], [3.032, 2.526, 6.952], [6.487, 8.022, 6.496], [5.645, 2.652, 6.434], [3.976, 6.467, 10.013], [9.346, 2.083, 6.408], [3.34, 6.514, 8.525], [2.411, 8.58, 6.499], [6.914, 4.845, 7.693], [6.705, 10.028, 12.7], [8.411, 7.38, 8.232], [0.37, 9.517, 10.093], [9.348, 10.312, 12.072], [1.506, 2.517, 10.728], [0.404, 7.352, 8.628], [8.251, 6.157, 5.909], [1.647, 2.975, 7.707], [6.047, 0.08, 6.343], [2.867, 8.328, 12.252], [5.942, 1.275, 8.679], [7.046, 3.428, 11.644], [10.173, 9.781, 6.084], [5.896, 10.429, 9.599], [8.738, 3.546, 5.925], [4.905, 0.067, 10.863], [0.667, 8.96, 8.649], [5.482, 3.787, 12.19], [1.517, 9.281, 12.305], [4.702, 1.143, 13.418], [2.06, 9.209, 21.864], [2.083, 4.425, 23.97], [9.08, 4.419, 23.976], [0.332, 0.284, 23.678], [0.337, 7.009, 25.071], [7.256, 8.15, 21.274], [5.571, 9.493, 21.845], [7.335, 5.534, 23.691], [9.16, 0.085, 20.089], [7.335, 0.285, 23.685], [5.586, 5.865, 25.502], [0.316, 3.005, 23.487], [3.833, 1.756, 25.071], [9.596, 10.024, 18.017], [2.082, 0.616, 25.488], [7.105, 6.84, 19.666], [5.58, 3.053, 25.455], [2.97, 9.624, 15.865], [2.092, 8.309, 25.434], [3.851, 8.258, 23.483], [0.328, 1.757, 25.07], [2.959, 4.539, 13.362], [3.842, 7.011, 25.07], [8.885, 1.816, 21.029], [9.087, 8.306, 25.448], [4.056, 9.02, 19.723], [2.088, 5.869, 25.494], [2.075, 3.055, 25.437], [5.587, 9.67, 23.966], [0.439, 8.058, 21.457], [9.083, 0.611, 25.496], [3.836, 0.285, 23.676], [5.592, 8.307, 25.446], [7.37, 3.065, 21.414], [5.163, 0.039, 20.178], [5.586, 4.42, 23.979], [5.901, 1.825, 20.975], [2.293, 5.099, 19.77], [1.829, 6.708, 21.105], [5.58, 5.539, 20.216], [5.578, 0.61, 25.494], [0.589, 1.156, 20.285], [0.183, 4.727, 20.071], [7.331, 1.757, 25.078], [3.537, 1.057, 20.706], [9.082, 9.67, 23.969], [2.135, 3.898, 21.791], [9.09, 5.863, 25.5], [3.841, 3.006, 23.49], [1.66, 2.852, 19.507], [3.839, 5.533, 23.686], [3.989, 2.796, 21.357], [7.306, 9.79, 19.937], [7.304, 4.27, 19.78], [9.129, 7.035, 21.159], [9.074, 3.054, 25.454], [7.329, 3.004, 23.493], [2.085, 9.674, 23.963], [9.192, 9.506, 21.776], [0.333, 5.531, 23.685], [3.678, 7.938, 21.278], [3.866, 6.448, 19.813], [0.248, 3.102, 21.268], [9.062, 4.227, 21.873], [4.096, 4.003, 19.775], [7.753, 7.121, 13.718], [0.534, 6.429, 16.813], [5.57, 6.967, 21.65], [0.331, 8.256, 23.485], [7.339, 7.01, 25.077], [8.857, 5.607, 19.72], [7.341, 8.255, 23.488], [6.436, 9.102, 16.475], [8.538, 7.286, 14.535], [1.844, 5.651, 17.966], [5.585, 0.261, 17.852], [6.0, 9.922, 17.144], [4.803, 4.92, 16.576], [9.121, 2.164, 18.23], [5.617, 4.252, 21.869], [0.138, 8.934, 19.567], [3.556, 2.979, 16.341], [1.425, 0.702, 15.159], [10.148, 3.0, 16.33], [4.178, 3.949, 16.436], [1.412, 1.582, 19.273], [2.213, 10.429, 15.507], [7.317, 2.009, 15.156], [9.449, 5.918, 17.875], [6.815, 3.052, 15.12], [9.332, 7.459, 15.377], [9.65, 2.558, 17.266], [0.552, 8.423, 17.414], [1.72, 0.915, 18.327], [10.446, 9.124, 18.263], [7.854, 0.985, 15.267]]}, "structure_after_r2SCAN": {"cell_angstrom": [10.5, 10.5, 31.0], "elements": "O O O O O O Si Si Si O O O Si O Si Si Si Si O O O O O Si O O O Si O O Si O O O Si O O O Si O O Si O O O O O Si Si O Si O O O O O Si O O Si O Si O Si Si Si O O Si O O O O Hf Hf O Hf Hf O O Hf O O O Hf O O O O O O O Hf O Hf O O O O O Hf Hf O O O Hf Hf Hf O Hf O Hf O O O Hf O Hf O O O O O Hf O O O O O Hf O O Hf O Hf O O O Hf O O Hf Hf O O C O O C O O O O O O O C C C C O O O C O O C O", "tags": "110011000000110100011000011101011011011011000001000010111000010101010111122221121222212121222121212221222112111121121212212111122212111111112212111111111111111111111111", "positions_angstrom": [[0.411, 5.422, 12.618], [3.524, 5.188, 10.9], [2.245, 6.961, 6.285], [9.739, 0.756, 5.498], [0.972, 1.18, 11.47], [7.443, 10.237, 10.169], [4.377, 3.445, 7.066], [8.325, 4.834, 6.846], [2.793, 5.748, 7.213], [3.972, 4.904, 6.434], [1.731, 2.239, 9.136], [9.006, 8.667, 5.826], [5.146, 10.421, 12.554], [4.161, 9.116, 12.886], [6.05, 4.673, 9.074], [7.827, 0.206, 11.688], [5.438, 9.182, 6.902], [8.047, 7.608, 6.623], [8.058, 1.578, 7.269], [2.98, 2.768, 11.378], [3.421, 7.751, 10.811], [2.16, 9.079, 8.035], [0.265, 2.458, 7.075], [9.608, 6.411, 8.857], [4.755, 3.789, 8.626], [7.026, 3.82, 10.032], [2.47, 7.077, 13.223], [0.436, 10.18, 11.537], [3.973, 8.956, 6.227], [8.451, 4.236, 12.121], [6.451, 1.424, 7.146], [7.542, 1.841, 11.809], [1.316, 5.54, 14.991], [10.213, 9.863, 7.705], [9.898, 4.762, 11.498], [0.334, 3.601, 10.861], [1.187, 9.284, 5.628], [5.575, 6.096, 9.735], [3.88, 3.987, 11.943], [9.506, 5.06, 7.959], [9.546, 5.93, 10.408], [1.831, 5.594, 13.431], [5.422, 9.258, 8.545], [1.712, 4.614, 7.685], [3.032, 2.526, 6.952], [6.487, 8.022, 6.496], [5.645, 2.652, 6.434], [3.981, 6.447, 10.001], [9.346, 2.083, 6.408], [3.34, 6.514, 8.525], [2.411, 8.58, 6.499], [6.914, 4.845, 7.693], [6.766, 9.964, 12.667], [8.411, 7.38, 8.232], [0.404, 9.508, 10.099], [9.376, 10.271, 12.072], [1.525, 2.486, 10.719], [0.404, 7.352, 8.628], [8.251, 6.157, 5.909], [1.647, 2.975, 7.707], [6.047, 0.08, 6.343], [2.907, 8.326, 12.264], [5.942, 1.275, 8.679], [7.093, 3.393, 11.586], [10.173, 9.781, 6.084], [5.908, 10.428, 9.593], [8.738, 3.546, 5.925], [4.958, 0.092, 10.89], [0.667, 8.96, 8.649], [5.522, 3.763, 12.09], [1.538, 9.256, 12.318], [4.866, 1.131, 13.496], [2.413, 9.348, 21.493], [2.436, 4.53, 23.587], [9.434, 4.524, 23.593], [0.685, 0.389, 23.296], [0.69, 7.114, 24.688], [7.602, 8.277, 20.884], [5.908, 9.62, 21.462], [7.688, 5.639, 23.308], [9.488, 0.228, 19.69], [7.688, 0.39, 23.302], [5.939, 5.97, 25.12], [0.669, 3.11, 23.104], [4.186, 1.861, 24.688], [9.959, 10.25, 17.649], [2.435, 0.721, 25.105], [7.48, 6.986, 19.3], [5.933, 3.158, 25.073], [3.608, 10.207, 15.768], [2.445, 8.414, 25.052], [4.204, 8.363, 23.1], [0.681, 1.862, 24.687], [3.04, 4.513, 13.27], [4.195, 7.116, 24.688], [9.216, 1.938, 20.666], [9.44, 8.411, 25.065], [4.387, 9.134, 19.353], [2.441, 5.974, 25.111], [2.428, 3.16, 25.054], [5.94, 9.776, 23.584], [0.782, 8.223, 21.061], [9.436, 0.716, 25.113], [4.189, 0.39, 23.294], [5.945, 8.412, 25.063], [7.7, 3.191, 21.026], [5.495, 0.163, 19.768], [5.939, 4.525, 23.596], [6.241, 1.948, 20.563], [2.6, 5.245, 19.415], [2.145, 6.846, 20.756], [5.928, 5.675, 19.771], [5.931, 0.715, 25.111], [0.906, 1.307, 19.87], [0.52, 4.839, 19.707], [7.684, 1.862, 24.695], [3.878, 1.184, 20.316], [9.436, 9.775, 23.586], [2.473, 4.013, 21.431], [9.443, 5.968, 25.117], [4.194, 3.111, 23.107], [2.017, 2.997, 19.138], [4.192, 5.638, 23.303], [4.336, 2.918, 20.97], [7.646, 9.929, 19.572], [7.664, 4.394, 19.415], [9.484, 7.166, 20.83], [9.427, 3.159, 25.071], [7.682, 3.109, 23.11], [2.438, 9.78, 23.58], [9.552, 9.651, 21.396], [0.686, 5.636, 23.302], [4.03, 8.055, 20.909], [4.186, 6.571, 19.496], [0.589, 3.211, 20.885], [9.401, 4.349, 21.498], [4.417, 4.134, 19.416], [8.391, 7.302, 13.077], [0.828, 6.633, 16.502], [5.935, 7.091, 21.251], [0.684, 8.361, 23.102], [7.692, 7.116, 24.695], [9.2, 5.742, 19.39], [7.694, 8.36, 23.105], [6.174, 9.115, 16.037], [9.076, 7.444, 13.983], [2.182, 5.924, 17.668], [5.832, 0.373, 17.539], [5.992, 9.997, 16.754], [5.798, 5.294, 17.292], [9.242, 2.284, 17.864], [5.962, 4.382, 21.48], [0.44, 9.042, 19.156], [4.428, 3.599, 16.464], [2.241, 1.218, 14.641], [10.037, 2.834, 15.744], [5.102, 4.439, 16.858], [1.752, 1.736, 18.871], [2.989, 10.985, 15.154], [6.877, 2.126, 14.826], [9.792, 6.089, 17.566], [6.577, 3.24, 14.653], [9.749, 7.599, 14.936], [9.648, 2.539, 16.787], [0.901, 8.669, 16.983], [2.075, 1.063, 17.939], [10.79, 9.321, 17.856], [7.354, 1.11, 15.152]]}, "run_times": ["melt and quench of 2 cells with the learned potential PET-MAD, 64 runs (168 atoms): 2,936 to 5,599 s each on 4 vCPUs (AMD EPYC).", "r²SCAN relaxation, 125 runs (168 atoms): 223 to 1,000 s each on 16 vCPUs (AMD EPYC, Intel Xeon).", "HSE06 single point, 3 runs (168 atoms): 396 to 629 s each on 16 vCPUs (AMD EPYC).", "r²SCAN relaxation (168 atoms): 431 s on 16 vCPUs (AMD EPYC)."]}